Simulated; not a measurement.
{"formula": "C13H8BrNOS", "space_group": "P2_1", "property": "electric field gradients and quadrupole couplings", "method": {"name": "r²SCAN+rVV10", "program": "dft", "known_error": "In our tests on 74 crystals, 83 quadrupole couplings of various elements lay typically 10% from the measured ones, and within 25% four times in five, though small ones can be far off."}, "notes": ["The gradients are for atoms at rest. Vzz is the tensor's principal value of largest size. A coupling is the size of eQVzz/h, for the isotope's tabulated quadrupole moment Q (Stone, IAEA, INDC(NDS)-0833, 2021). A site's number counts its element's sites in the structure's order.", "Our tests had no ²H, and no ¹⁴N in a molecule. Where water or a CH₃, NH₃ or NH₄ group turns, a measured coupling is an average, and can be far smaller.", "The remaining notes are on the crystal's structure and ground state.", "In a crystal of molecules, the gap in r²SCAN+rVV10 was typically 35 to 45% narrower than by G₀W₀ in our tests."], "caution": "Some of these results are doubtful; see the notes after them.", "values": {"sites": {"C1": {"Vzz_1e21_V_per_m2": 2.58, "asymmetry": 0.24}, "C2": {"Vzz_1e21_V_per_m2": 3.18, "asymmetry": 0.21}, "C3": {"Vzz_1e21_V_per_m2": 3.19, "asymmetry": 0.02}, "C4": {"Vzz_1e21_V_per_m2": 3.33, "asymmetry": 0.15}, "C5": {"Vzz_1e21_V_per_m2": 2.06, "asymmetry": 0.68}, "C6": {"Vzz_1e21_V_per_m2": 3.26, "asymmetry": 0.09}, "C7": {"Vzz_1e21_V_per_m2": -3.67, "asymmetry": 0.41}, "C8": {"Vzz_1e21_V_per_m2": 2.75, "asymmetry": 0.26}, "C9": {"Vzz_1e21_V_per_m2": 2.21, "asymmetry": 0.55}, "C10": {"Vzz_1e21_V_per_m2": 3.27, "asymmetry": 0.06}, "C11": {"Vzz_1e21_V_per_m2": 3.55, "asymmetry": 0.29}, "C12": {"Vzz_1e21_V_per_m2": 2.31, "asymmetry": 0.91}, "C13": {"Vzz_1e21_V_per_m2": 2.96, "asymmetry": 0.13}, "H1": {"Vzz_1e21_V_per_m2": 2.85, "asymmetry": 0.05, "isotope": "2H", "quadrupole_coupling_size_MHz": 0.197, "highest_NQR_line_MHz": 0.15}, "H2": {"Vzz_1e21_V_per_m2": 2.86, "asymmetry": 0.06, "isotope": "2H", "quadrupole_coupling_size_MHz": 0.198, "highest_NQR_line_MHz": 0.151}, "H3": {"Vzz_1e21_V_per_m2": 2.91, "asymmetry": 0.06, "isotope": "2H", "quadrupole_coupling_size_MHz": 0.201, "highest_NQR_line_MHz": 0.154}, "H4": {"Vzz_1e21_V_per_m2": 2.78, "asymmetry": 0.05, "isotope": "2H", "quadrupole_coupling_size_MHz": 0.192, "highest_NQR_line_MHz": 0.146}, "H5": {"Vzz_1e21_V_per_m2": 2.85, "asymmetry": 0.06, "isotope": "2H", "quadrupole_coupling_size_MHz": 0.197, "highest_NQR_line_MHz": 0.151}, "H6": {"Vzz_1e21_V_per_m2": 2.85, "asymmetry": 0.05, "isotope": "2H", "quadrupole_coupling_size_MHz": 0.197, "highest_NQR_line_MHz": 0.15}, "H7": {"Vzz_1e21_V_per_m2": 2.79, "asymmetry": 0.07, "isotope": "2H", "quadrupole_coupling_size_MHz": 0.193, "highest_NQR_line_MHz": 0.148}, "H8": {"Vzz_1e21_V_per_m2": 2.87, "asymmetry": 0.06, "isotope": "2H", "quadrupole_coupling_size_MHz": 0.199, "highest_NQR_line_MHz": 0.152}, "O": {"Vzz_1e21_V_per_m2": 15.8, "asymmetry": 0.48, "isotope": "17O", "quadrupole_coupling_size_MHz": 9.76, "highest_NQR_line_MHz": 2.81}, "N": {"Vzz_1e21_V_per_m2": -7.15, "asymmetry": 0.53, "isotope": "14N", "quadrupole_coupling_size_MHz": 3.54, "highest_NQR_line_MHz": 3.12}, "S": {"Vzz_1e21_V_per_m2": -19.5, "asymmetry": 0.18, "isotope": "33S", "quadrupole_coupling_size_MHz": 32.7, "highest_NQR_line_MHz": 16.4}, "Br": {"Vzz_1e21_V_per_m2": 73.0, "asymmetry": 0.1, "Vzz_axis": "towards a neighbouring C", "isotope": "79Br", "quadrupole_coupling_size_MHz": 545, "highest_NQR_line_MHz": 273}}}, "structure": {"cell": {"a": 7.44, "b": 3.908, "c": 19.058, "beta": 94.67}, "sites": [["C", "2a", 0.021, 0.02, 0.0945], ["C", "2a", 0.0473, 0.3678, 0.3557], ["C", "2a", 0.0573, 0.2064, 0.421], ["C", "2a", 0.0781, 0.3665, 0.7713], ["C", "2a", 0.0996, 0.809, 0.2126], ["C", "2a", 0.1472, 0.887, 0.1447], ["C", "2a", 0.1541, 0.5751, 0.8875], ["C", "2a", 0.2056, 0.5, 0.8209], ["C", "2a", 0.2049, 0.4945, 0.3303], ["C", "2a", 0.2216, 0.1629, 0.4606], ["C", "2a", 0.2379, 0.6905, 0.2662], ["C", "2a", 0.3684, 0.4323, 0.3695], ["C", "2a", 0.3814, 0.2648, 0.4335], ["H", "2a", 0.0653, 0.6068, 0.5596], ["H", "2a", 0.0589, 0.0801, 0.0423], ["H", "2a", 0.082, 0.8879, 0.674], ["H", "2a", 0.1179, 0.3249, 0.7187], ["H", "2a", 0.2254, 0.0461, 0.5122], ["H", "2a", 0.2841, 0.8411, 0.1315], ["H", "2a", 0.3422, 0.5455, 0.8075], ["H", "2a", 0.5113, 0.2136, 0.4613], ["O", "2a", 0.3326, 0.3104, 0.6394], ["N", "2a", 0.4063, 0.769, 0.2594], ["S", "2a", 0.4528, 0.064, 0.6803], ["Br", "2a", 0.3296, 0.759, 0.9548]], "relaxed_in": "r²SCAN+rVV10", "starting_structure": "a measured one from the Crystallography Open Database"}, "ground_state": {"method": "r²SCAN+rVV10", "program": "dft", "energy_above_hull_meV_per_atom": 317, "magnetic_order": "none"}, "notes_on_the_results": {"notes": ["Among the atoms of Br, Vzz lies along 2 different directions.", "By Löwdin's projections, Br's p orbital along the axis of Vzz holds 1.20 electrons, and the two across it 1.94 each on average. These counts move charge from anions to cations, so they compare only between sites with like neighbours, and to about 0.03 electron. In our tests such counts followed large changes of a gradient, but not always those of about 10%.", "Where the asymmetry is near 1, Vzz's sign and axis say little."]}, "run_times": {"this_property": ["r²SCAN+rVV10 single point with electric field gradients (50 atoms, 80 k-points): 22 s on 16 vCPUs (AMD EPYC).", "r²SCAN+rVV10 single point (50 atoms, 80 k-points): 30 s on 16 vCPUs (AMD EPYC).", "Together these used 14 vCPU-minutes."]}}